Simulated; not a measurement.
{"formula": "ZrW2", "space_group": "Fd-3m", "property": "electron–phonon coupling and superconductivity", "method": {"name": "Harmonic phonons and their coupling to the electrons by linear response in r²SCAN, without spin–orbit coupling, and then the isotropic Eliashberg equations, with an assumed μ* of 0.13, the conventional value (arXiv:cond-mat/9604124), which we take at the phonons' root mean square energy", "program": "dft", "known_error": "In our tests on 39 superconductors it gave 0.3 to 5.5 times the measured transition temperature, and typically 1.3 times, on 20 its λ was typically 1.5 times the value inferred from experiment, and a few metals that hardly superconduct, or don't, got transitions of up to 12 K."}, "notes": ["The mesh of phonons stands for a supercell 13 Å wide. The electrons' smearing of 0.4 eV, with which the phonons were calculated, can hide a weak charge-density wave. For the sums over the Fermi surface, the phonons and their coupling were interpolated onto a much denser mesh.", "Spin–orbit coupling is left out, which may matter with W.", "A transition temperature of zero means that none was found down to 0.1 K."], "caution": "The crystal's structure or ground state is in some doubt; see the notes after the results.", "structure": {"origin_choice": 2, "cell": {"a": 7.632}, "sites": [["Zr", "8a", 0.125, 0.125, 0.125], ["W", "16d", 0.5, 0.5, 0.5]], "relaxed_in": "r²SCAN", "starting_structure": "a measured one from the Crystallography Open Database"}, "values": {"electron_phonon_coupling_lambda": 0.21, "lambda_by_the_element_that_moves": {"Zr": 0.06, "W": 0.15}, "three_lowest_branches_share_of_lambda_percent": 17, "most_strongly_coupled_share_of_the_zone_that_gives_half_of_lambda_percent": 37, "superconducting_temperature_K": 0.0, "superconducting_temperature_at_other_mu_star_K": {"0.10": 0, "0.16": 0}, "superconducting_temperature_anisotropic_K": 0.0, "sommerfeld_coefficient_with_phonon_enhancement_mJ_per_K2_per_mol_of_formula_units": 3.3, "states_of_both_spins_at_fermi_level_per_eV_per_atom": 0.39, "plasma_energy_eV": 4.6, "root_mean_square_fermi_speed_1e6_m_per_s": 0.62, "coupling_weighted_logarithmic_mean_phonon_energy_meV": 18, "coupling_weighted_root_mean_square_phonon_energy_meV": 19, "lambda_times_mean_square_phonon_energy_meV2": 78, "phonon_energy_below_which_half_of_lambda_lies_meV": 18, "highest_phonon_energy_meV": 32}, "measured": ["Measured: superconducting temperature 2.16 K."], "ground_state": {"method": "r²SCAN", "program": "dft", "energy_above_hull_meV_per_atom": 0, "magnetic_order": "none"}, "notes_on_the_results": {"notes": ["With an eighth of the points on the mesh for the Fermi surface, λ comes out within 1%. The full mesh's density of states is within 3% of the converged one. The phonons' own mesh wasn't refined. At q = (0.5, 0.5, 0.5) in the reciprocal axes of the cell that is given, where a distortion would double the primitive cell, the phonons are merely interpolated, so an instability there could be missed.", "The remaining notes are on the crystal's structure and ground state.", "Learned potentials relaxed some other structures of this formula and put them higher, and DFT didn't calculate them, so one may still be lower."]}, "run_times": {"this_property": ["r²SCAN single point, 2 runs (6 atoms): 2 s (5×5×5 k-mesh) and 6 s (9×9×9 k-mesh) on 4 vCPUs.", "r²SCAN relaxation (6 atoms, 7×7×7 k-mesh, 3 steps): 4 s on 4 vCPUs (AMD EPYC 9R45).", "r²SCAN DFPT electron–phonon coupling with its ground state, Boltzmann resistivity and Eliashberg equations (6 atoms, 432 k-points, 16-point q-mesh, 8,192-point fine k- and q-mesh): 9.4 min on 16 vCPUs (AMD EPYC).", "Together these used 2.5 vCPU-hours."]}}